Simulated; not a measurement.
{"formula": "Hf2Mn", "space_group": "Cmcm", "property": "plasma frequency and Fermi velocity", "method": {"name": "r²SCAN", "program": "The DFT code and BoltzTraP2 26.3.1", "known_error": "In our tests on 28 metals, its plasma frequencies missed the measured ones by 13% in the median and were mostly too high, most of all in the magnets Fe and FeSn, at 1.7 and 2.6 times the measured."}, "notes": ["BoltzTraP2 interpolated the bands from 307 irreducible k-points. The sums over the Fermi surface are at 300 K, without spin–orbit coupling. The plasma frequency is Drude's, unscreened. All electrons are taken to have one mean free path λ, which isn't calculated. Correlations that make electrons heavier are left out.", "These are the figures of the magnetic order that is given, and can change much with that order.", "The remaining notes are on the crystal's structure and ground state.", "r²SCAN can give a metal moments that are too large, or that the real one lacks, and can choose the wrong order.", "r²SCAN's large moments on Mn made several metals' volumes over 5% too large in our tests."], "caution": "The crystal's structure or ground state is in some doubt; see the notes after the results.", "structure": {"cell": {"a": 3.12, "b": 15.783, "c": 4.805}, "sites": [["Hf", "4c", 0, 0.0983, 0.25], ["Hf", "4c", 0, 0.7799, 0.25], ["Mn", "4c", 0, 0.4463, 0.25]], "relaxed_in": "r²SCAN", "starting_structure": "a guess, made by putting other elements into a known structure and scaling its cell"}, "values": {"plasma_frequency_eV": 3.36, "rms_fermi_velocity_1e5_m_per_s": 3.8, "resistivity_times_mean_free_path_1e-16_ohm_m2": 17.8, "lowest_plasma_frequency_eV": 2.69, "highest_plasma_frequency_eV": 3.81, "resistivity_times_mean_free_path_along_best_axis_1e-16_ohm_m2": 14.7, "resistivity_times_mean_free_path_along_worst_axis_1e-16_ohm_m2": 26.0, "spin_polarisation_of_current_percent": -13}, "ground_state": {"method": "r²SCAN", "program": "dft", "energy_above_hull_meV_per_atom": 92, "magnetic_order": "ferromagnetic", "kind_of_order_is_decided_in_this_method": false}, "notes_on_the_results": {"notes": ["The plasma frequency is 3.81 eV along a, 3.47 along c and 2.69 along b, with a root mean square of 3.36.", "The resistivity times λ is 14.7 × 10⁻¹⁶ Ω m² along a, 16.2 along c and 26.0 along b, with a harmonic mean of 17.8.", "The mean plasma frequency is 2.21 eV for the majority spin and 2.53 eV for the minority spin, which add in squares. In these sums the two spins have 0.30 and 0.29 states per eV and atom, with root-mean-square velocities of 3.52 and 4.06 × 10⁵ m/s. With one relaxation time, the current's spin polarisation is 13%, in favour of the minority spin.", "The remaining notes are on the crystal's structure and ground state.", "The crystal's relaxation moved far from the starting structure.", "Another structure of this formula, one from the Materials Project in space group Fd-3m, lies 55 meV per atom below the crystal.", "The magnetic order is undecided, since the lowest states are too close to rank with confidence."]}, "run_times": {"this_property": ["r²SCAN single point with band energies, 3 runs (6 atoms, 800 k-points, spin-polarised): from 15 s (bands at 307 k-points) to 32 s (bands at 320 k-points) on 16 vCPUs, summing to 70 s.", "BoltzTraP2, band interpolation and Boltzmann transport, 2 runs (6 atoms, 12 bands): 5 s (128 irreducible k-points) and 5 s (307 irreducible k-points) on 4 vCPUs (Intel Xeon).", "Together these used 19 vCPU-minutes."]}}